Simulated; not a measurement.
{"formula": "TmNi4P2", "space_group": "P4_2/mnm", "property": "Bader charges", "method": {"name": "r²SCAN, with Bader's analysis of the density", "program": "our DFT code", "known_error": "In our tests on ten compounds of lanthanides with 4f in the core, our DFT code's charge on the lanthanide was 0.03 to 0.08 e higher than VASP's, and no other element's differed by more."}, "notes": ["A Bader charge is not an oxidation state: in a salt it's usually smaller, and in an alloy it also counts how the atoms share the space.", "Our own script averages the atoms' charges, and gives any maximum of the density on a bond between two like atoms of a non-metal or metalloid to those atoms.", "Electrons between the atoms, as in an electride, count as an atom's unless the density has a maximum there.", "The remaining notes are on the crystal's structure and ground state.", "Tm is calculated as trivalent, with its 4f electrons held in the core, so their moment and levels are left out. Its PAW file is pslibrary's, regenerated with an added f projector that was set by agreement with VASP."], "structure": {"cell": {"a": 7.014, "c": 3.551}, "sites": [["Tm", "2a", 0, 0, 0], ["Ni", "8i", 0.1651, 0.5832, 0], ["P", "4f", 0.2795, 0.2795, 0]], "relaxed_in": "r²SCAN", "starting_structure": "a calculated one from the Materials Project"}, "values": {"mean_charges_e": {"Tm": 1.68, "Ni": -0.01, "P": -0.82}, "mean_basin_volumes_Å3": {"Tm": 13.2, "Ni": 11.0, "P": 15.0}}, "ground_state": {"method": "r²SCAN", "program": "our DFT code", "energy_above_hull_meV_per_atom": 0, "magnetic_order_without_4f_moments": "none"}, "run_times": {"this_property": ["Our DFT code, r²SCAN single point with Bader charges (14 atoms, 504 k-points): 59 s on 4 vCPUs (AMD EPYC)."]}}